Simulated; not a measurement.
{"title": "Selective deposition: Mo(CO)₆ [hexacarbonylmolybdenum] on a layer of the inhibitor SiMe₃(NMe₂) [(dimethylamino)trimethylsilane] on amorphous SiO₂ with 4.1 OH per nm²", "layer": {"each_molecule_binds_by": "SiMe₃(NMe₂) + H* → SiC₃H₉* + C₂H₇N", "molecules_in_the_full_cell": 4, "molecules_per_nm2": 2.8, "note": "The layer is taken as given here, whether or not it would form and last at a process's temperature."}, "notation": "A star marks what is bound to the surface, and an inhibitor's group is written as its formula in square brackets.", "series": [{"series": "Selective deposition: Mo(CO)₆ [hexacarbonylmolybdenum] on a layer of SiMe₃(NMe₂) [(dimethylamino)trimethylsilane] on each surface", "what_changes": "the surface"}, {"series": "Selective deposition: each precursor on a layer of SiMe₃(NMe₂) [(dimethylamino)trimethylsilane] on amorphous SiO₂ with 4.1 OH per nm²", "what_changes": "the precursor"}, {"series": "Selective deposition: Mo(CO)₆ [hexacarbonylmolybdenum] on a layer of each inhibitor on amorphous SiO₂ with 4.1 OH per nm²", "what_changes": "the inhibitor"}], "method": {"slab": "The slab was cut from a glass that the learned potential PET-MAD-S 1.6 quenched from the melt, and that r²SCAN+rVV10 relaxed to zero stress. Its lower part is held, and the cut bonds there are capped with H or OH. That potential chose which silanols to condense, and annealed the top, and r²SCAN+rVV10 then chose among several forms. Learned potentials proposed the layer's packing. For this record DFT relaxed all but the 34 held atoms of the slab's 149 (Si₃₃C₁₂H₄₄O₆₀), in a periodic cell of 12.05 by 12.04 Å at 91° (1.45 nm²) that is 32.5 Å high. Those atoms and that height are the full layer's.", "dft": "Plane-wave PAW DFT, with a cutoff of 540 eV (around which the plane waves fade out), the Γ point alone, Gaussian smearing of 0.01 eV and a dipole correction. Each gas is one molecule in a box, at the same cutoff. Structures were converged on r²SCAN+rVV10's own forces, to 0.05 eV/Å, or at worst 0.1, unless a doubt says otherwise, by our optimiser, in which a learned potential only chooses the next point. Each energy is then a single point with a search for lower electronic states, magnetic ones included. The values in HSE06-D3(BJ), optB88-vdW, rev-vdW-DF2 and ωB97M-V are such single points on r²SCAN+rVV10's structures, and not those methods' own minima or saddles.", "search": "The structures were proposed by the potential PET-MAD (PET-MAD-S 1.6, learned from r²SCAN without spin), with D3(BJ) added. For binding, the whole precursor was dropped on the layer from up to 32 starts, and the lowest were briefly annealed with the layer. A reaction's own start counts as bound too, unless the potential's way in to it has a hump that would hinder it. A lower start behind such a hump is noted, or listed as a reaction if it binds by over 1.8 eV. Each search's energies count from the lowest, in DFT, of a few forms of the layer alone, among them any lower one that it had itself made. These reactions were searched, unless a note says otherwise: the sort that is fastest on the clean face and up to two others, at the roomiest places that the layer leaves, and the likeliest of a few sorts of attack on the inhibitor. For each, the precursor was lowered into the layer from up to 32 starts, held with its bonds half made, and annealed. The lowest structures were climbed to saddles, or scanned along those bonds. Where the top was low, the precursor was also drawn back out by stages, to look for a higher point on its way in. DFT then converged the best path's top and its products, but didn't follow the path between them. A saddle has a negative curvature in DFT along the reacting bonds, and may have soft unstable motions besides. Where none was reached, the top is a structure that springs held, without the springs' energy, which can lie above or below the true saddle. Where the way in has a top too, the values are for the one whose free energy at 500 K is estimated to be higher, and each rate takes whichever is higher by its own method and temperature. A second learned potential also annealed some of the best structures, and its structure is used where DFT found that clearly lower. A lower pose or path, or another reaction altogether, may exist.", "states": "All of these are r²SCAN+rVV10's, unless a key names another method. An atom's number is its place in the cell, and a bonded neighbour is any atom within about 1.3 times the sum of the covalent radii, which at a saddle can be a mere contact. Energies count from the surface before the step, with any arriving gas far away. A slab's gap and edges are those of the whole thin slab at its k-points, surface states and underside included, so they aren't the material's own. The dipole is the whole cell's, and is positive where its positive end is on top. The room above a site is the mean distance to the inhibitors' nearest heavy atom from points 1.5, 3 and 4.5 Å above it, each counted up to 6 Å. Positions are those of the precursor and the atoms that hold it, with the vacuum along +z.", "rates": "Rates are by transition-state theory, from each named method's energies on r²SCAN+rVV10's structures, with a value for each temperature. The spread is the range of the methods' logarithms. rev-vdW-DF2 and optB88-vdW are close kin, so their agreement shows little. Gases are ideal, with their translation, rigid rotation, symmetry number and spin. Calculated vibrations are r²SCAN+rVV10's harmonic ones, of the whole molecule and of the surface's light atoms that it engages. A small imaginary one counts as real, and any under 50 cm⁻¹ is raised to that. Estimated vibrations come from a rule of ours, which turns a gas's rigid motions into soft vibrations and is fitted to calculated ones, so their prefactors are only typical ones. On 919 calculated states, most of them outside that fit, it misses the free energy's thermal part by 12% on average (about 13-fold in a rate at 280 °C), and by far more with bulky ligands, so it's shifted to match a like calculated state where there is one. For a bulky precursor that is bonded or reacting on an insulator's layer, that shift instead comes from fits of ours to how tightly its structure is held, made on about 4,000 calculated states. With each face left out in turn, they miss those states' thermal part by 5% on average (about threefold in a rate at 250 °C). They're less sure in the most crowded states, and at a top that is no saddle. Every site is taken to cover 0.2 nm², to match the calculated one, to ignore its neighbours and to trap each molecule that strikes it while it's empty. Desorption follows from that by detailed balance. “At once” marks a constant over kT/h, about 10¹³ s⁻¹, where this theory fails and no spread is given. A reaction's rate is how fast an unreacted site is converted for good, if that were its only reaction. A product can fall back until its by-product leaves, or until a further step uses it up, which is assumed to take a second. Only the time that a site spends unreacted is counted, so a rate can exceed that step's. The rate includes the wait for a molecule, so it can't exceed the collisions, and methods that all reach that limit may still differ on the barrier. Tunnelling, other conformers and a weakly bound molecule's free gliding are left out, so the spread isn't the whole error. These are single steps on an ideal face, and not rates of growth."}, "known_errors": ["This method's transition states missed our check against measurements: r²SCAN+rVV10 put 18 of 19, mostly of small molecules on silicon and metals, lower against the gas than experiments do, and was off by 0.38 eV on average (76% of their mean size, or 3.7 decades in a rate at 250 °C), and rev-vdW-DF2 by 0.30 eV (59%). A second check judged r²SCAN+rVV10's mean errors by pass marks that we fixed beforehand. Its measurements are mostly of small molecules, and its desorptions mostly of weakly bound ones, near 200 K. The 55 free-energy barriers to desorption from metals were 22% off, mostly too high, which passes, but is no better than guessing one value for all (rev-vdW-DF2 was 30% off, mostly too low, and misses). Without Au and Ag r²SCAN+rVV10's error is 32%, which would miss. The 31 on bare oxides and graphite were 18% off, which passes (rev-vdW-DF2 was 29% off, and misses). The 20 prefactors of desorption were 1.5 decades off, mostly too high, which only just passes, but is no better than guessing one value for all. The 16 free-energy barriers to a first reaction on metals were 26% off, mostly too low, which misses (rev-vdW-DF2 was 26% off, mostly too low, and misses). The 14 free-energy barriers to a layer's decomposition on metals were 51% off, mostly too high, which misses, and is no better than guessing one value for all (rev-vdW-DF2 was 50% off, and misses). The worst was four times too high, in a perfect layer that left its fragments no free site, and 3 more layers gave no value. The 10 chances that a precursor reacts at a collision were 4.2 decades off, too high in 8, which misses, and is no better than guessing one value for all (rev-vdW-DF2 was 4.0 decades off, too high in 8, and misses). About half of those references are our estimates from the dose that saturates a face, whereas the calculation is for its best site. The 12 chances that H₂ or CH₄ reacts at a collision with a metal were 1.6 decades off, too high in 12, which passes (rev-vdW-DF2 was 1.0 decades off, too high in 10, and passes). The 43 full layers' densities were 27% off, which misses. On metals the outcome was right for 42 of 43 molecules that react on heating, and 18 of 27 that leave whole, which misses. Another 5 of its slowest cases hadn't ended. No rate was checked for a precursor of Mo, Ru or Hf, on a native oxide, or for any precursor on a layer.", "The layer is one packing in a small periodic cell, on an ideal slab, and a missing molecule repeats in every cell. A real layer has a range of gaps, and boundaries and dirt, and can spread aside to make room. A co-reactant can also change it, as by hydrolysing a silane's remaining ligands. So these numbers don't say whether a real film grows. No barrier in a layer has been checked against a measurement.", "Forty cases on layers were searched again, from another seed and with twice the effort. In r²SCAN+rVV10, 76 bound states moved by 0.06 eV on average (5% of the binding), and three were lower by 0.2 to 0.9 eV. 126 reactions' tops moved by 0.15 eV (13% of their mean distance from the gas's level): 12 were lower by 0.2 to 1.3 eV, and 14 higher by 0.2 to 1.0. So the fastest rate at 250 °C moved over a hundredfold on 17 of 75 faces. Both searches share their potentials and their rules for sites, and can miss the same path.", "Outside the rates, energies are electronic ones, extrapolated to no smearing, with no zero-point, thermal or entropy terms and no spin–orbit coupling. They hold for this slab and coverage, and the slab's size wasn't varied for this case.", "These are calculated steps on ideal slabs, and no forecast of whether or where a film grows, even where the methods agree. A rule that we built on such steps called 22 of 50 published cases of selective deposition rightly (44%), where always saying “no selectivity” gets 25.", "The SiO₂ slab isn't in its lowest form. The values here count from the slab as it was prepared, unless they say otherwise."], "doubts": ["This is one patch of 1.5 nm² of one glass, whose sites differ from each other and from other patches'. It has strained small rings, and hollows about 5 Å deep."], "on_the_full_layer": {"the_layer_alone": {"room_above_the_roomiest_site_Å": 3.2, "gap_eV": {"r²SCAN+rVV10": 5.7, "HSE06-D3(BJ)": 6.59}, "band_edges_from_the_vacuum_eV": {"r²SCAN+rVV10": {"highest_filled": -6.93, "lowest_empty": -1.22}, "HSE06-D3(BJ)": {"highest_filled": -7.57, "lowest_empty": -0.97}}, "dipole_e_Å": 0.06}, "binding": {"value": {"quantity": "adsorption energy of the whole precursor, which is negative where it binds", "eV": {"r²SCAN+rVV10": -0.55, "HSE06-D3(BJ)": -0.62, "optB88-vdW": -0.73, "rev-vdW-DF2": -0.46, "ωB97M-V": -0.6}, "agreement": "The slab's 5 methods with dispersion agree on the sign, and span 0.27 eV, or 49% of r²SCAN+rVV10's value."}, "held_by": "no bond or hydrogen bond, going by distances", "shortest_distances_Å": {"its O to an inhibitor's H": 2.59}, "height_of_its_Mo_above_the_undisturbed_layer's_highest_heavy_atom_Å": 1.8, "bader_charge_of_the_bound_molecule_e": -0.03}, "reactions": [{"sort": "loss of its CO to the gas", "equation": "Mo(CO)₆ → Mo(CO)₅* + CO", "outcome": "DFT converged a saddle, which in the learned potential leads from the whole precursor to the products. On the way in between the inhibitors, the potential found no hump that lay above both its own top of the reaction and a level 1.1 eV under the gas.", "doubts": ["Its by-product was started where a simple model of dispersion holds it well, so it may bind more strongly elsewhere on the surface."], "values": [{"quantity": "energy of the saddle, from the layer and the gas apart", "eV": {"r²SCAN+rVV10": 1.58, "HSE06-D3(BJ)": 1.59, "optB88-vdW": 1.37, "rev-vdW-DF2": 1.81, "ωB97M-V": 1.33}, "agreement": "The slab's 5 methods with dispersion agree on the sign, and span 0.48 eV, or 30% of r²SCAN+rVV10's value."}, {"quantity": "barrier, from the bound precursor to the saddle", "eV": {"r²SCAN+rVV10": 2.13, "HSE06-D3(BJ)": 2.21, "optB88-vdW": 2.1, "rev-vdW-DF2": 2.27, "ωB97M-V": 1.93}, "agreement": "The slab's 5 methods with dispersion span 0.34 eV, or 16% of r²SCAN+rVV10's value."}, {"quantity": "that top less the same reaction's on the clean face, each from its own reactants apart, in its own cell and at its own best site, which needn't be the same one", "eV": {"r²SCAN+rVV10": 1.21, "HSE06-D3(BJ)": 1.34, "optB88-vdW": 1.23, "rev-vdW-DF2": 1.29, "ωB97M-V": 1.12}, "agreement": "The slab's 5 methods with dispersion agree on the sign, and span 0.22 eV, or 18% of r²SCAN+rVV10's value."}, {"quantity": "reaction energy with all the products on the surface, from the layer and the gas apart", "eV": {"r²SCAN+rVV10": 0.94, "HSE06-D3(BJ)": 0.96, "optB88-vdW": 0.76, "rev-vdW-DF2": 1.25, "ωB97M-V": 0.61}, "agreement": "The slab's 5 methods with dispersion agree on the sign, and span 0.64 eV, or 68% of r²SCAN+rVV10's value."}, {"quantity": "reaction energy with its last product in the gas, from the layer and the gas apart", "eV": {"r²SCAN+rVV10": 1.04, "HSE06-D3(BJ)": 1.09, "optB88-vdW": 0.91, "rev-vdW-DF2": 1.35, "ωB97M-V": 0.73}, "agreement": "The slab's 5 methods with dispersion agree on the sign, and span 0.62 eV, or 60% of r²SCAN+rVV10's value."}], "states": [{"state": "the reaction's top", "energy_eV": 1.58, "lengths_Å": {"Mo150–O73": 3.71, "Mo150–C151": 3.36}, "height_of_its_Mo_above_the_undisturbed_layer's_highest_heavy_atom_Å": -0.2, "bonded_neighbours_Å": {"O73": "Si75 1.62, Si67 1.64", "Mo150": "C161 1.92, C155 2.03, C159 2.05, C153 2.05, C157 2.05", "C151": "O152 1.13"}, "bader_charges_e": {"O73": -1.68, "Mo150": 1.4, "C151": 1.18}, "gap_eV": {"r²SCAN+rVV10": 2.37, "HSE06-D3(BJ)": 3.11}, "dipole_e_Å": -0.08}, {"state": "the products on the surface", "energy_eV": 0.94, "lengths_Å": {"Mo150–O73": 2.5, "Mo150–C151": 6.6}, "height_of_its_Mo_above_the_undisturbed_layer's_highest_heavy_atom_Å": -1.4, "bonded_neighbours_Å": {"O73": "Si75 1.64, Si67 1.67, Mo150 2.50", "Mo150": "C161 1.95, C155 2.02, C153 2.02, C159 2.05, C157 2.06, O73 2.50", "C151": "O152 1.13"}, "bader_charges_e": {"O73": -1.67, "Mo150": 1.44, "C151": 1.21}, "gap_eV": {"r²SCAN+rVV10": 2.85, "HSE06-D3(BJ)": 3.57}, "dipole_e_Å": -0.25}, {"state": "the surface without what leaves", "energy_eV": 1.04, "lengths_Å": {"Mo150–O73": 2.5}, "height_of_its_Mo_above_the_undisturbed_layer's_highest_heavy_atom_Å": -1.4, "bonded_neighbours_Å": {"O73": "Si75 1.64, Si67 1.67, Mo150 2.50", "Mo150": "C161 1.94, C155 2.01, C153 2.02, C159 2.05, C157 2.06, O73 2.50"}, "bader_charges_e": {"O73": -1.67, "Mo150": 1.44}, "gap_eV": {"r²SCAN+rVV10": 2.85, "HSE06-D3(BJ)": 3.58}, "dipole_e_Å": -0.25}], "positions_Å": {"the reaction's top": "Si67 3.39 10.28 13.96; O73 2.33 9.45 14.89; Si75 1.13 8.51 14.36; Mo150 3.00 8.48 18.41; C151 2.52 11.69 19.28; O152 2.64 12.23 20.26; C153 4.34 8.07 16.91; O154 4.90 7.72 15.98; C155 2.14 7.01 17.30; O156 1.97 6.04 16.71; C157 4.30 9.51 19.60; O158 5.09 9.92 20.32; C159 1.38 8.77 19.63; O160 0.46 8.90 20.29; C161 3.51 7.02 19.55; O162 3.77 6.17 20.28"}}], "not_searched": ["No attack on the inhibitor was searched, since none of the usual sorts suits it and this precursor."], "rates": {"celsius": [150, 250, 350], "gas_pressure_Pa": 10, "log10_collisions_with_a_site_per_second": [4.2, 4.2, 4.1], "the_whole_molecule": {"vibrations": "estimated", "entropy_of_adsorption_J_per_mol_K_at_250_C_and_1_bar": -162, "desorption": {"log10_prefactor_per_second_at_250_C": 16.4, "arrhenius_activation_energy_eV_at_250_C": {"r²SCAN+rVV10": 0.43, "optB88-vdW": 0.62, "HSE06-D3(BJ)": 0.51, "ωB97M-V": 0.48}, "log10_rate_constant_per_second": {"r²SCAN+rVV10": [11.2, 12.3, 12.9], "rev-vdW-DF2": [12.3, "at once", "at once"], "optB88-vdW": [9.0, 10.5, 11.4], "HSE06-D3(BJ)": [10.4, 11.5, 12.3], "ωB97M-V": [10.6, 11.8, 12.5], "spread": [3.3, null, null]}}, "log10_share_of_sites_taken_if_it_did_not_react": {"r²SCAN+rVV10": [-7.0, -8.1, -8.8], "rev-vdW-DF2": [-8.1, -8.9, -9.5], "optB88-vdW": [-4.8, -6.3, -7.3], "HSE06-D3(BJ)": [-6.2, -7.4, -8.2], "ωB97M-V": [-6.4, -7.6, -8.4], "spread": [3.3, 2.6, 2.2]}}, "reactions": [{"equation": "Mo(CO)₆ → Mo(CO)₅* + CO", "vibrations": "estimated", "over_its_transition_state_from_the_bound_molecule": {"log10_prefactor_per_second_at_250_C": 12.2, "arrhenius_activation_energy_eV_at_250_C": {"r²SCAN+rVV10": 2.11, "rev-vdW-DF2": 2.25, "optB88-vdW": 2.08, "HSE06-D3(BJ)": 2.19, "ωB97M-V": 1.91}, "log10_rate_constant_per_second": {"r²SCAN+rVV10": [-12.9, -8.1, -4.9], "rev-vdW-DF2": [-14.6, -9.5, -6.0], "optB88-vdW": [-12.6, -7.9, -4.7], "HSE06-D3(BJ)": [-13.9, -9.0, -5.6], "ωB97M-V": [-10.6, -6.2, -3.3], "spread": [4.0, 3.3, 2.7]}}, "log10_reverse_rate_constant_per_second": {"r²SCAN+rVV10": [5.2, 6.6, 7.6], "rev-vdW-DF2": [6.1, 7.4, 8.2], "optB88-vdW": [5.5, 6.9, 7.8], "HSE06-D3(BJ)": [5.3, 6.7, 7.7], "ωB97M-V": [4.2, 5.8, 6.9], "spread": [1.9, 1.6, 1.3]}, "desorption_of_its_by_product": "at once", "log10_chance_that_a_colliding_molecule_reacts_before_it_leaves": {"r²SCAN+rVV10": [-24.2, -20.4, -17.8], "rev-vdW-DF2": [-26.9, -22.6, -19.6], "optB88-vdW": [-21.7, -18.4, -16.1], "HSE06-D3(BJ)": [-24.3, -20.5, -17.9], "ωB97M-V": [-21.2, -18.0, -15.8], "spread": [5.7, 4.6, 3.8]}, "log10_rate_per_site_per_second": {"r²SCAN+rVV10": [-20.0, -16.2, -13.7], "rev-vdW-DF2": [-22.7, -18.4, -15.5], "optB88-vdW": [-17.5, -14.2, -12.0], "HSE06-D3(BJ)": [-20.1, -16.3, -13.7], "ωB97M-V": [-17.0, -13.8, -11.6], "spread": [5.7, 4.6, 3.9]}}]}}, "on_the_layer_with_one_molecule_missing": {"the_layer_alone": {"room_above_the_roomiest_site_Å": 4.3, "gap_eV": {"r²SCAN+rVV10": 5.64, "HSE06-D3(BJ)": 6.53}, "band_edges_from_the_vacuum_eV": {"r²SCAN+rVV10": {"highest_filled": -7.07, "lowest_empty": -1.43}, "HSE06-D3(BJ)": {"highest_filled": -7.71, "lowest_empty": -1.18}}, "dipole_e_Å": -0.1}, "binding": {"value": {"quantity": "adsorption energy of the whole precursor, which is negative where it binds", "eV": {"r²SCAN+rVV10": -0.6, "HSE06-D3(BJ)": -0.69, "optB88-vdW": -0.8, "rev-vdW-DF2": -0.5, "ωB97M-V": -0.66}, "agreement": "The slab's 5 methods with dispersion agree on the sign, and span 0.30 eV, or 50% of r²SCAN+rVV10's value."}, "held_by": "no bond or hydrogen bond, going by distances", "shortest_distances_Å": {"its C to an inhibitor's H": 2.68}, "height_of_its_Mo_above_the_undisturbed_layer's_highest_heavy_atom_Å": 1.0, "bader_charge_of_the_bound_molecule_e": -0.03}, "reactions": [{"sort": "loss of its CO to the gas", "equation": "Mo(CO)₆ → Mo(CO)₅* + CO", "outcome": "DFT converged a saddle, which in the learned potential leads from the whole precursor to the products. On the way in between the inhibitors, the potential found no hump that lay above both its own top of the reaction and a level 1.1 eV under the gas.", "values": [{"quantity": "energy of the saddle, from the layer and the gas apart", "eV": {"r²SCAN+rVV10": 0.8, "HSE06-D3(BJ)": 0.74, "optB88-vdW": 0.56, "rev-vdW-DF2": 0.95, "ωB97M-V": 0.64}, "agreement": "The slab's 5 methods with dispersion agree on the sign, and span 0.39 eV, or 49% of r²SCAN+rVV10's value."}, {"quantity": "barrier, from the bound precursor to the saddle", "eV": {"r²SCAN+rVV10": 1.4, "HSE06-D3(BJ)": 1.43, "optB88-vdW": 1.36, "rev-vdW-DF2": 1.46, "ωB97M-V": 1.3}, "agreement": "The slab's 5 methods with dispersion span 0.16 eV, or 11% of r²SCAN+rVV10's value."}, {"quantity": "that top less the same reaction's on the clean face, each from its own reactants apart, in its own cell and at its own best site, which needn't be the same one", "eV": {"r²SCAN+rVV10": 0.43, "HSE06-D3(BJ)": 0.49, "optB88-vdW": 0.42, "rev-vdW-DF2": 0.43, "ωB97M-V": 0.42}, "agreement": "The slab's 5 methods with dispersion agree on the sign, and span 0.07 eV, or 16% of r²SCAN+rVV10's value."}, {"quantity": "reaction energy with all the products on the surface, from the layer and the gas apart", "eV": {"r²SCAN+rVV10": 0.53, "HSE06-D3(BJ)": 0.48, "optB88-vdW": 0.3, "rev-vdW-DF2": 0.71, "ωB97M-V": 0.3}, "agreement": "The slab's 5 methods with dispersion agree on the sign, and span 0.41 eV, or 77% of r²SCAN+rVV10's value."}, {"quantity": "reaction energy with its last product in the gas, from the layer and the gas apart", "eV": {"r²SCAN+rVV10": 0.72, "HSE06-D3(BJ)": 0.67, "optB88-vdW": 0.54, "rev-vdW-DF2": 0.86, "ωB97M-V": 0.5}, "agreement": "The slab's 5 methods with dispersion agree on the sign, and span 0.36 eV, or 50% of r²SCAN+rVV10's value."}], "states": [{"state": "the reaction's top", "energy_eV": 0.8, "lengths_Å": {"Mo138–O80": 3.05, "Mo138–C139": 3.15}, "height_of_its_Mo_above_the_undisturbed_layer's_highest_heavy_atom_Å": -0.2, "bonded_neighbours_Å": {"O80": "Si75 1.64, Si79 1.65", "Mo138": "C149 1.93, C143 2.05, C147 2.05, C141 2.05, C145 2.05", "C139": "O140 1.13"}, "bader_charges_e": {"O80": -1.68, "Mo138": 1.42, "C139": 1.17}, "gap_eV": {"r²SCAN+rVV10": 2.63, "HSE06-D3(BJ)": 3.36}, "dipole_e_Å": -0.43}, {"state": "the products on the surface", "energy_eV": 0.53, "lengths_Å": {"Mo138–O80": 2.53, "Mo138–C139": 4.76}, "height_of_its_Mo_above_the_undisturbed_layer's_highest_heavy_atom_Å": -0.6, "bonded_neighbours_Å": {"O80": "Si75 1.66, Si79 1.68, Mo138 2.53", "Mo138": "C149 1.94, C143 2.04, C147 2.04, C141 2.04, C145 2.06, O80 2.53", "C139": "O140 1.13"}, "bader_charges_e": {"O80": -1.67, "Mo138": 1.43, "C139": 1.21}, "gap_eV": {"r²SCAN+rVV10": 2.81, "HSE06-D3(BJ)": 3.54}, "dipole_e_Å": -0.51}, {"state": "the surface without what leaves", "energy_eV": 0.72, "lengths_Å": {"Mo138–O80": 2.51}, "height_of_its_Mo_above_the_undisturbed_layer's_highest_heavy_atom_Å": -0.7, "bonded_neighbours_Å": {"O80": "Si75 1.66, Si79 1.68, Mo138 2.51", "Mo138": "C149 1.94, C143 2.03, C147 2.04, C141 2.05, C145 2.06, O80 2.51"}, "bader_charges_e": {"O80": -1.67, "Mo138": 1.43}, "gap_eV": {"r²SCAN+rVV10": 2.82, "HSE06-D3(BJ)": 3.55}, "dipole_e_Å": -0.52}], "positions_Å": {"the reaction's top": "Si75 1.13 8.49 14.33; Si79 -0.75 6.51 14.87; O80 0.22 7.72 15.45; Mo138 1.88 7.67 18.01; C139 -1.17 6.91 18.07; O140 -1.86 6.33 18.75; C141 2.34 9.65 17.71; O142 2.72 10.73 17.64; C143 3.26 7.28 16.55; O144 4.15 7.14 15.84; C145 0.78 8.27 19.63; O146 0.27 8.64 20.59; C147 1.66 5.69 18.45; O148 1.65 4.59 18.78; C149 3.38 7.64 19.22; O150 4.27 7.61 19.95"}}], "not_searched": ["No attack on the inhibitor was searched, since none of the usual sorts suits it and this precursor."], "rates": {"celsius": [150, 250, 350], "gas_pressure_Pa": 10, "log10_collisions_with_a_site_per_second": [4.2, 4.2, 4.1], "the_whole_molecule": {"vibrations": "estimated", "entropy_of_adsorption_J_per_mol_K_at_250_C_and_1_bar": -162, "desorption": {"log10_prefactor_per_second_at_250_C": 16.4, "arrhenius_activation_energy_eV_at_250_C": {"r²SCAN+rVV10": 0.49, "rev-vdW-DF2": 0.39, "optB88-vdW": 0.69, "HSE06-D3(BJ)": 0.58, "ωB97M-V": 0.55}, "log10_rate_constant_per_second": {"r²SCAN+rVV10": [10.6, 11.7, 12.4], "rev-vdW-DF2": [11.8, 12.7, "at once"], "optB88-vdW": [8.2, 9.8, 10.8], "HSE06-D3(BJ)": [9.5, 10.9, 11.8], "ωB97M-V": [9.9, 11.1, 12.0], "spread": [3.6, 2.9, null]}}, "log10_share_of_sites_taken_if_it_did_not_react": {"r²SCAN+rVV10": [-6.4, -7.6, -8.3], "rev-vdW-DF2": [-7.6, -8.5, -9.1], "optB88-vdW": [-4.0, -5.7, -6.7], "HSE06-D3(BJ)": [-5.3, -6.7, -7.6], "ωB97M-V": [-5.7, -7.0, -7.9], "spread": [3.6, 2.8, 2.4]}}, "reactions": [{"equation": "Mo(CO)₆ → Mo(CO)₅* + CO", "vibrations": "calculated and estimated", "over_its_transition_state_from_the_bound_molecule": {"log10_prefactor_per_second_at_250_C": 12.8, "arrhenius_activation_energy_eV_at_250_C": {"r²SCAN+rVV10": 1.39, "rev-vdW-DF2": 1.44, "optB88-vdW": 1.35, "HSE06-D3(BJ)": 1.42, "ωB97M-V": 1.28}, "log10_rate_constant_per_second": {"r²SCAN+rVV10": [-3.8, -0.6, 1.5], "rev-vdW-DF2": [-4.4, -1.1, 1.1], "optB88-vdW": [-3.3, -0.2, 1.9], "HSE06-D3(BJ)": [-4.1, -0.9, 1.3], "ωB97M-V": [-2.5, 0.4, 2.4], "spread": [1.9, 1.5, 1.3]}}, "log10_reverse_rate_constant_per_second": {"r²SCAN+rVV10": [9.5, 10.1, 10.5], "rev-vdW-DF2": [9.8, 10.3, 10.7], "optB88-vdW": [9.5, 10.1, 10.5], "HSE06-D3(BJ)": [9.5, 10.1, 10.5], "ωB97M-V": [8.7, 9.4, 9.9], "spread": [1.1, 0.9, 0.8]}, "desorption_of_its_by_product": {"log10_rate_constant_per_second": {"r²SCAN+rVV10": ["at once", "at once", "at once"], "rev-vdW-DF2": ["at once", "at once", "at once"], "optB88-vdW": [12.9, "at once", "at once"], "HSE06-D3(BJ)": ["at once", "at once", "at once"], "ωB97M-V": ["at once", "at once", "at once"]}}, "log10_chance_that_a_colliding_molecule_reacts_before_it_leaves": {"r²SCAN+rVV10": [-14.3, -12.3, -10.9], "rev-vdW-DF2": [-16.2, -13.8, -12.1], "optB88-vdW": [-11.5, -10.0, -9.0], "HSE06-D3(BJ)": [-13.6, -11.8, -10.4], "ωB97M-V": [-12.4, -10.8, -9.6], "spread": [4.7, 3.8, 3.1]}, "log10_rate_per_site_per_second": {"r²SCAN+rVV10": [-10.1, -8.2, -6.8], "rev-vdW-DF2": [-12.0, -9.6, -8.0], "optB88-vdW": [-7.3, -5.9, -4.9], "HSE06-D3(BJ)": [-9.4, -7.6, -6.3], "ωB97M-V": [-8.2, -6.6, -5.5], "spread": [4.7, 3.7, 3.1]}}]}}, "run_times": ["annealing of the layer with the learned potential PET-MAD and D3(BJ), 2 runs (137 to 149 atoms): 374 to 556 s each on 16 vCPUs (AMD EPYC).", "search for the precursor's poses on the layer with the learned potential PET-MAD and D3(BJ), 2 runs (150 to 162 atoms): 1,149 to 1,158 s each on 16 vCPUs (AMD EPYC).", "search for the precursor's reaction in the layer with the learned potential PET-MAD and D3(BJ), 2 runs (150 to 162 atoms): 2,448 to 4,185 s each on 16 vCPUs (AMD EPYC).", "r²SCAN+rVV10 relaxation of a molecule in the DFT code, with the learned potential PET-MAD choosing the steps, 2 runs (2 to 13 atoms): 14 to 85 s each on 8 vCPUs (AMD EPYC).", "r²SCAN+rVV10 single point of a molecule in the DFT code, with a search for lower electronic states, 2 runs (2 to 13 atoms): 18 to 46 s each on 8 vCPUs (AMD EPYC).", "r²SCAN+rVV10 relaxation, with the learned potential PET-MAD choosing the steps, 17 runs (137 to 162 atoms): 31 to 206 s each on 16 vCPUs (AMD EPYC, Intel Xeon).", "anneals by molecular dynamics, and relaxations with a learned potential, and not DFT, 4 runs (150 to 162 atoms): 81 to 171 s each on one shared H100.", "r²SCAN+rVV10 single point, with a search for lower electronic states, 11 runs (137 to 162 atoms): 89 to 222 s each on 16 vCPUs (AMD EPYC, Intel Xeon).", "r²SCAN+rVV10 search for a saddle in the DFT code, with the learned potential PET-MAD choosing the steps, 3 runs (150 to 162 atoms): 97 to 176 s each on 16 vCPUs (AMD EPYC).", "rev-vdW-DF2 single point, with a search for lower electronic states, 3 runs (137 to 162 atoms): 55 to 77 s each on 16 vCPUs (AMD EPYC, Intel Xeon).", "optB88-vdW single point, with a search for lower electronic states, 3 runs (137 to 162 atoms): 54 to 76 s each on 16 vCPUs (AMD EPYC, Intel Xeon).", "HSE06-D3(BJ) single point, with a search for lower electronic states (149 atoms): 21 s on one H200.", "ωB97M-V single point, with a search for lower electronic states (149 atoms): 29 s on one H200.", "rev-vdW-DF2 single point of a molecule in the DFT code, with a search for lower electronic states, 2 runs (2 to 13 atoms): 12 to 25 s each on 8 vCPUs (AMD EPYC).", "optB88-vdW single point of a molecule in the DFT code, with a search for lower electronic states, 2 runs (2 to 13 atoms): 10 to 25 s each on 8 vCPUs (AMD EPYC).", "HSE06-D3(BJ) single point of a molecule in the DFT code, with a search for lower electronic states (13 atoms): 9 s on one H200.", "ωB97M-V single point of a molecule in the DFT code, with a search for lower electronic states (13 atoms): 17 s on one H200.", "HSE06-D3(BJ) single point of a molecule in the DFT code, with a search for lower electronic states (2 atoms): 11 s on 8 vCPUs (AMD EPYC).", "ωB97M-V single point of a molecule in the DFT code, with a search for lower electronic states (2 atoms): 28 s on 8 vCPUs (AMD EPYC).", "rev-vdW-DF2 single points on 4 structures in the DFT code, with a search for lower electronic states, 2 runs (150 to 162 atoms): 281 to 301 s each on 16 vCPUs (AMD EPYC, Intel Xeon).", "optB88-vdW single points on 4 structures in the DFT code, with a search for lower electronic states, 2 runs (150 to 162 atoms): 257 to 314 s each on 16 vCPUs (AMD EPYC).", "HSE06-D3(BJ) single points on 4 structures in the DFT code, with a search for lower electronic states, 2 runs (150 to 162 atoms): 52 to 73 s each on one H200.", "ωB97M-V single points on 4 structures in the DFT code, with a search for lower electronic states, 2 runs (150 to 162 atoms): 124 to 147 s each on one H200.", "HSE06-D3(BJ) single point, with a search for lower electronic states (137 atoms): 19 s on one H100.", "ωB97M-V single point, with a search for lower electronic states (137 atoms): 30 s on one H100.", "r²SCAN+rVV10 force constants by finite differences in the DFT code (150 atoms): 833 s on 16 vCPUs (AMD EPYC).", "r²SCAN+rVV10 force constants by finite differences in the DFT code (13 atoms): 432 s on 8 vCPUs (AMD EPYC).", "HSE06-D3(BJ) single point, with a search for lower electronic states (162 atoms): 194 s on 16 vCPUs (AMD EPYC).", "ωB97M-V single point, with a search for lower electronic states (162 atoms): 1,131 s on 16 vCPUs (Intel Xeon)."]}